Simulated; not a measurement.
{"formula": "LuH2", "space_group": "Fm-3m", "property": "relaxed structure and ground state", "method": {"name": "OFR2", "program": "VASP 6.6.1", "in_general": "The crystal is relaxed with density functional theory in VASP, a plane-wave PAW code, using OFR2, a meta-GGA functional that takes the density's Laplacian in place of the orbitals' kinetic energy, with spin. DFT starts from a learned potential's guess (PET-MAD or PET-OMat) where that lies near the starting structure, and from the starting structure too where the guess goes far. A few collinear magnetic orders are tried wherever a moment survives, and the relaxation keeps the starting symmetry unless such an order lowers it. All this is at 0 K, for perfectly ordered crystals, without zero-point energy, spin–orbit coupling, a Hubbard U or long-range dispersion forces. VASP gives the energies, forces and stresses, and our own optimiser moves the atoms and the cell, with the stress corrected for the finite cutoff. In our tests 14 of 17 magnets with up to four atoms gave a result, for 4 to 38 core-hours each, and most larger ones hadn't after three hours on 16 CPUs. Its stress missed its energy's slope by enough to move the volumes of elemental H, Mn and Fe by 4 to 5%, and its forces on Zr were noisy by up to 0.08 eV/Å. Two elements that it doesn't take here converged in it to energies that seem too low by over 0.1 eV per atom, and a compound could do the same.", "caveats": ["In our tests this functional took one or more elements, which it isn't run on, to energies that seem too low by over 0.1 eV per atom. A compound could do the same."]}, "structure": {"cell": {"a": 4.963}, "sites": [["Lu", "4a", 0, 0, 0], ["H", "8c", 0.25, 0.25, 0.25]], "relaxed_in": "OFR2", "starting_structure": "a measured one from the Crystallography Open Database", "before_relaxation": {"space_group": "Fm-3m", "cell": {"a": 5.033}, "sites": [["Lu", "4a", 0, 0, 0], ["H", "8c", 0.25, 0.25, 0.25]]}}, "values": {"volume_Å3_per_atom": 10.19, "density_g_per_cm3": 9.62, "formation_energy_eV_per_atom": -0.744, "band_gap_eV": 0.0, "magnetic_order": "none"}, "measured": ["Measured at an unlisted temperature: a = 5.033 Å (Wyckoff, Crystal Structures, volume 1, 1963; COD 9009021). The relaxed volume is 4.1% smaller."], "notes_on_the_results": {"notes": ["Relaxed LuH₂: space group Fm-3m, 3 atoms in the primitive cell, 10.19 Å³ per atom, 9.62 g/cm³", "Neighbours: Lu has 8 H at 2.15 Å and 12 Lu at 3.51 Å [LuH₈ cube]. H has 4 Lu at 2.15 Å.", "Formation energy: −0.744 eV per atom, from hcp Lu (space group P6_3/mmc) and H₂ molecules.", "Magnetism: no moments. No lower state came from starting with parallel spins.", "Band gap (OFR2): none, so it is a metal. The density of states at the Fermi level, averaged over about 0.1 eV, is 0.19 per eV per atom."]}, "run_times": {"this_calculation": ["VASP, OFR2 single point, 3 runs (3 atoms, light settings): from 28 s (9×9×9 k-mesh) to 86 s (9×9×9 k-mesh, spin-polarised) on 4 vCPUs (AMD EPYC), summing to 2.7 min.", "The learned potential PET-OMat, finite-difference Hessian to precondition DFT's relaxation, 2 runs (3 atoms): 6 to 8 s each on 4 vCPUs.", "VASP, OFR2 relaxation, 2 runs (3 atoms, 3 steps): 2.4 min (9×9×9 k-mesh) and 4.3 min (15×15×15 k-mesh) on 4 vCPUs (AMD EPYC).", "VASP, OFR2 single point with band energies (3 atoms, 11×11×11 k-mesh, bands at 132 k-points): 1.9 min on 4 vCPUs (AMD EPYC).", "Together these used 46 vCPU-minutes."]}}